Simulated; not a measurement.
{"formula": "BaHAsO4·H2O", "space_group": "Pbca", "property": "relaxed structure and formation energy", "method": {"name": "r²SCAN", "program": "dft", "known_error": "On oxides and halides in our tests, it missed measured formation enthalpies by 0.07 eV per atom and volumes by 1% on average. Its competing phases and elements may have used any of our builds. Put on one zero, their energies agreed within 0.13 meV per atom in nine of ten, but about one magnetic run in fifty ended in another state."}, "notes": ["A learned potential took the relaxation's first steps, and DFT finished it. No distortion of lower symmetry was looked for, except any that an order of spins or orbitals brings, so the crystal may be unstable against one.", "The hull is built from a list of measured and predicted phases of these elements, in the same method. Most of those were relaxed by a learned potential and then loosely by DFT, which in a few left the potential's cell as it was.", "The formation energy leaves out zero-point energy, which matters with so much hydrogen.", "A label such as H1 counts that element's sites, in the structure's order.", "The formation energy is relative to bcc Ba, H₂ molecules, black As (not its usual form) and O₂ molecules.", "Our list of phases has no other structure of this formula, so none was compared.", "The gap in r²SCAN is typically 20 to 30% too narrow, by our tests."], "values": {"formation_energy_eV_per_atom": -1.738, "energy_above_hull_meV_per_atom": 0, "cohesive_energy_eV_per_atom": 4.35, "band_gap_eV": 4.96, "gap_is_direct": true, "least_direct_gap_eV": 4.96, "density_g_per_cm3": 3.93, "volume_Å3_per_atom": 12.47, "magnetic_order": "none", "dimensions_of_bonding": 3, "is_polar": false, "nearest_neighbours_Å": {"H–O": 0.98, "As–O": 1.67, "Ba–O": 2.72}, "neighbours": {"Ba": "9 O at 2.72 to 3.21 Å [1 more O at 3.83 Å]", "H1": "1 O at 0.98 Å, facing 1 O at 1.75 Å (O–H···O 154°)", "H2 and H3": "1 O at 0.98 to 1.00 Å, facing 1 O at 1.67 to 1.72 Å (O–H···O 169 to 170°)", "As": "4 O (1 at 1.67, 2 at 1.68 and 1 at 1.77 Å) [AsO₄ tetrahedron, angles 103 to 115°]", "O1": "1 As at 1.68 Å and 2 Ba at 2.77 and 2.81 Å", "O2": "1 H at 1.67 Å (bonded to another atom), 1 As at 1.68 Å and 1 Ba at 2.74 Å", "O3": "2 H at 0.98 Å (107° apart) and 2 Ba at 2.72 and 2.93 Å (Ba–O–Ba 113°)", "O4": "1 As at 1.67 Å and 3 Ba (1 at 2.80, 1 at 2.81 and 1 at 3.21 Å)", "O5": "1 H at 1.00 Å, 1 As at 1.77 Å and 1 Ba at 3.06 Å"}, "lowest_mixture_of_other_formulas": [{"formula": "BaHAsO4", "space_group": "Pbca", "share_of_atoms": 0.7, "formation_energy_eV_per_atom": -2.03, "structure_is_from": "the Materials Project"}, {"formula": "H2O", "space_group": "Cmc2_1", "share_of_atoms": 0.3, "formation_energy_eV_per_atom": -1.045, "structure_is_from": "the Materials Project"}], "energy_above_that_mixture_meV_per_atom": -4}, "measured": ["Measured at an unlisted temperature: a = 7.752 Å, b = 8.759 Å and c = 14.668 Å (Jiménez et al., American Mineralogist 89, 601, 2004; COD 9003380). The relaxed volume is 0.1% larger. In the measured cell, the relaxed fractional coordinates put every atom but H within 0.04 Å of its measured place, and every H within 0.88 Å. A measured place of H is often rough, above all where it was found with X-rays, which hardly see H and put it too near the atom that it is bonded to.", "Measured on BaHAsO4(H2O) (phase not stated): density 3.93 g/cm³ (293 K).", "Measured on BaHAsO4(H2O) (orthorhombic): density 3.93 g/cm³.", "Measured on BaHAsO4(H2O) (phase not stated): formation enthalpy -411.5 kcal/mol (298 K).", "Measured on BaHAsO4(H2O) (phase not stated): formation enthalpy -1.789 eV/atom (298 K).", "Measured on BaHAsO4(H2O) (phase not stated): formation enthalpy -412.6 kcal/mol (298 K).", "Measured: volume 12.45 Å³/atom (diffraction)."], "structure": {"cell": {"a": 7.812, "b": 8.729, "c": 14.625}, "sites": [["Ba", "8c", 0.1382, 0.1847, 0.0826], ["H", "8c", 0.0472, 0.6745, 0.6329], ["H", "8c", 0.0951, 0.5992, 0.7277], ["H", "8c", 0.2254, 0.7452, 0.8081], ["As", "8c", 0.1512, 0.0602, 0.3866], ["O", "8c", 0.009, 0.6616, 0.0666], ["O", "8c", 0.0911, 0.6107, 0.8452], ["O", "8c", 0.1197, 0.5964, 0.6617], ["O", "8c", 0.1831, 0.5566, 0.4588], ["O", "8c", 0.2133, 0.161, 0.2872]], "relaxed_in": "r²SCAN", "before_relaxation": {"source": "a calculated one from the Materials Project", "space_group": "Pbca", "cell": {"a": 7.982, "b": 8.787, "c": 14.889}, "sites": [["Ba", "8c", 0.1361, 0.1844, 0.0825], ["H", "8c", 0.051, 0.6777, 0.6318], ["H", "8c", 0.0988, 0.5995, 0.7258], ["H", "8c", 0.2257, 0.7402, 0.8092], ["As", "8c", 0.1498, 0.062, 0.3853], ["O", "8c", 0.0104, 0.6633, 0.0669], ["O", "8c", 0.0902, 0.6102, 0.8419], ["O", "8c", 0.1223, 0.5976, 0.66], ["O", "8c", 0.1852, 0.5564, 0.4579], ["O", "8c", 0.2106, 0.167, 0.2873]]}}, "notes_on_the_results": {"notes": ["Through its 9 O, Ba shares edges with 5 Ba and 1 As, and corners with 5 As. Through its 4 O, As shares an edge with 1 Ba, and corners with 5 Ba.", "The relaxed crystal is itself among the listed phases, one from the Materials Project, and the Materials Project or the COD lists a sample in its space group.", "No moments survive from a start with parallel spins.", "The band gap is direct, at Γ. The valence bands are as high at a point near k = (0, 0.33, 0.44), to within 0.01 eV. Here k is in the reciprocal axes of the conventional cell."]}, "run_times": {"relaxation_and_ground_state": ["The learned potential PET-MAD, first guess at the structure, which DFT may not use (80 atoms): 23 s on 4 vCPUs (AMD EPYC).", "r²SCAN single point, 2 runs (80 atoms): 26 s (12 k-points, spin-polarised) and 27 s (48 k-points) on 16 vCPUs (AMD EPYC).", "r²SCAN relaxation (80 atoms, 12 k-points, 6 steps): 16 s on 16 vCPUs (AMD EPYC).", "r²SCAN single point with band energies, 2 runs (80 atoms, 12 k-points): 33 s (bands at 18 k-points) and 53 s (bands at 51 k-points) on 16 vCPUs (AMD EPYC).", "Together these used 43 vCPU-minutes."]}}